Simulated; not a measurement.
{"formula": "HgH2SeBr2", "space_group": "Cmc2_1", "property": "orbital make-up of the electronic states", "method": {"name": "r²SCAN+rVV10, with Löwdin's projections of the states", "program": "our DFT code", "known_error": "In our tests on 61 crystals, our DFT code and VASP agreed within 0.05 eV on a centre and 1 point on a share nine times in ten, but another choice of orbitals often changes a share by 10 to 60% of itself, and typically moves a centre by 0.1 eV, or by 0.3 for an early metal's d and 0.7 for a metal's p."}, "notes": ["Our DFT code projects the states on free atoms' orbitals, made orthogonal by Löwdin's method, and our own script averages over energy, so counts and shares are approximate.", "A shell's centre is the mean energy of the middle 80% of its filled states, over all its element's atoms, and its marks are the means around their 10% and 90% points. Its count includes its share of the bonds, so a formally empty shell has one too.", "Energies are from the valence-band top, and states are counted down to −12 eV, or −17 for Hg 5d, Se 4p and Br 4p. A shell may have gaps between its marks, so its centre is a mean and needn't be a level. Weight in a distant band can pull a mark far out, and the centre too.", "The shares of the highest filled and the lowest empty state are means over any states that are degenerate with them. Those within 0.3 eV can differ, since a flatter band nearby can outweigh that state.", "These states are calculated without spin–orbit coupling, which would split Br 4p, Hg 5d and Se 4p.", "The remaining notes are on the crystal's structure and ground state.", "The gap in r²SCAN+rVV10 is typically 20 to 30% too narrow, by our tests."], "caution": "Some of these results are doubtful; see the notes after them.", "values": {"filled_shells": {"Hg 5d": {"electrons_per_atom": 10.0, "centre_eV": -5.72, "lower_mark_eV": -6.1, "upper_mark_eV": -4.4}, "H 1s": {"electrons_per_atom": 0.6, "centre_eV": -4.9, "lower_mark_eV": -6.0, "upper_mark_eV": -3.3}, "Se 4p": {"electrons_per_atom": 4.2, "centre_eV": -3.42, "lower_mark_eV": null, "upper_mark_eV": -0.8}, "Br 4p": {"electrons_per_atom": 5.6, "centre_eV": -1.25, "lower_mark_eV": -3.7, "upper_mark_eV": -0.2}}, "shares_within_0.3_eV_of_the_valence_band_top_percent": {"Br 4p": 90, "Hg 5d": 6, "Se 4p": 3, "the rest": 1}, "shares_within_0.3_eV_of_the_conduction_band_bottom_percent": {"Br 4p": 24, "Se 4p": 14, "H 1s": 5, "the rest": 56}, "shares_of_the_highest_filled_state_percent": {"Br 4p": 92, "Hg 5d": 7}, "shares_of_the_lowest_empty_state_percent": {"Br 4p": 21, "Se 4p": 15, "H 1s": 6, "Hg 5d": 1, "the rest": 58}}, "structure": {"cell": {"a": 10.86, "b": 7.44, "c": 6.611}, "sites": [["Hg", "4a", 0, 0.1252, 0], ["H", "8b", 0.097, 0.3052, 0.398], ["Se", "4a", 0, 0.3892, 0.2708], ["Br", "8b", 0.1686, 0.1223, 0.6934]], "relaxed_in": "r²SCAN+rVV10", "starting_structure": "a calculated one from the Alexandria database"}, "ground_state": {"method": "r²SCAN+rVV10", "program": "our DFT code", "energy_above_hull_meV_per_atom": 28, "magnetic_order": "none"}, "notes_on_the_results": {"notes": ["Part of Se 4p lies far down, among the s bands, which pull its lower mark down to −5.8 eV, so that isn't given as a value.", "The rest of the states lies in shells that aren't named, such as most elements' outer s, or in no orbital, as between the atoms. At the conduction-band bottom it is so large that the named shells are a poor description. Most metals' empty p shells aren't projected on, so their neighbours' counts and shares take in part of that weight.", "The remaining notes are on the crystal's structure and ground state.", "The crystal's relaxation moved far from the starting structure."]}, "run_times": {"this_property": ["Our DFT code, r²SCAN+rVV10 single point with density of states (12 atoms, 4×4×4 k-mesh, 9×9×9 k-mesh for the density of states): 66 s on 16 vCPUs (Intel Xeon)."]}}